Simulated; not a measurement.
{"formula": "MoSeS", "space_group": "P-6m2", "property": "Seebeck coefficient against doping and temperature", "of": {"carriers": "electrons"}, "method": {"name": "Boltzmann equation at a constant relaxation time, on HSE06's bands with spin–orbit coupling, as our own script fitted them to its levels and r²SCAN's", "program": "The DFT code and BoltzTraP2 26.3.1", "known_error": "In our tests on 16 doped crystals with gaps under 1 eV in r²SCAN, it missed 66 measured coefficients by 20 μV/K in the median, and nine in ten by under 70. Our checks add no k-points between the lines that a note describes, so a value can occasionally be off by several times what they show, above all where many bands cross near an edge, as in a supercell."}, "notes": ["Each mass is that of one parabolic band with as many electrons and the same conductivity or Seebeck coefficient. Those are of the electrons alone, and count the undoped crystal's own among them.", "While one sign of carrier conducts, the coefficient depends on how the relaxation time changes with energy, and not on its length. The second set of values has scattering in proportion to the density of states, which in doped crystals missed measurements by more, nearly always falling short, and sometimes had the wrong sign.", "The highest power factor is sought among the dopings of 10¹⁷ to 10²¹ per cm³ that give the coefficient the carriers' own sign, and leave the Fermi level within 0.5 eV of the gap.", "Doping only moves the Fermi level in the static crystal's bands, which is crude at 10²¹ per cm³. Phonon drag and polarons are left out, and whether the crystal can be so doped or so heated isn't calculated."], "caution": "Some of these results are doubtful; see the notes after them.", "values": {"net_doping_per_cm3": [1e+18, 1e+19, 1e+20, 1e+21], "seebeck_coefficient_microvolt_per_K": {"300 K": [-521, -323, -131, -18], "600 K": [-582, -384, -187, -45], "900 K": [-503, -421, -226, -74]}, "seebeck_coefficient_with_scattering_by_density_of_states_microvolt_per_K": {"300 K": [-513, -315, -124, -2], "600 K": [-570, -372, -174, -2], "900 K": [-524, -400, -202, -13]}, "seebeck_coefficient_by_axis_microvolt_per_K": {"a": {"300 K": [-521, -323, -131, -18], "600 K": [-582, -384, -187, -41], "900 K": [-514, -420, -224, -66]}, "c": {"300 K": [null, null, null, null], "600 K": [null, null, null, -380], "900 K": [495, null, null, -332]}}, "conductivity_over_relaxation_time_1e18_per_ohm_m_s": {"300 K": [0.051, 0.51, 4.9, 32], "600 K": [0.048, 0.47, 4.6, 32], "900 K": [0.054, 0.44, 4.2, 31]}, "conductivity_over_relaxation_time_by_axis_1e18_per_ohm_m_s": {"a": {"300 K": [0.077, 0.77, 7.4, 48], "600 K": [0.071, 0.71, 6.9, 47], "900 K": [0.08, 0.66, 6.4, 45]}, "c": {"300 K": [null, null, null, null], "600 K": [null, null, null, 1.1], "900 K": [0.0019, null, null, 2.6]}}, "undoped_seebeck_coefficient_microvolt_per_K": {"600 K": -204, "900 K": -142}, "undoped_seebeck_coefficient_with_scattering_by_density_of_states_microvolt_per_K": {"600 K": -370, "900 K": -296}, "undoped_seebeck_coefficient_by_axis_microvolt_per_K": {"a": {"600 K": -266, "900 K": -186}, "c": {"600 K": 1018, "900 K": 700}}, "undoped_conductivity_over_relaxation_time_1e18_per_ohm_m_s": {"600 K": 0.0008, "900 K": 0.029}, "undoped_conductivity_over_relaxation_time_by_axis_1e18_per_ohm_m_s": {"a": {"600 K": 0.0011, "900 K": 0.041}, "c": {"600 K": 0.00012, "900 K": 0.0044}}, "undoped_carriers_of_each_sign_per_cm3": {"600 K": 1e+16, "900 K": 4.1e+17}, "fermi_level_above_the_conduction_band_bottom_eV": {"300 K": [-0.1, -0.04, 0.04, 0.34], "600 K": [-0.25, -0.13, 0.01, 0.33], "900 K": [-0.4, -0.23, -0.03, 0.31]}, "conductivity_mass_in_electron_masses": {"300 K": [0.55, 0.55, 0.57, 0.87], "600 K": [0.59, 0.59, 0.61, 0.88], "900 K": [0.64, 0.65, 0.66, 0.91]}, "seebeck_mass_in_electron_masses": {"300 K": [1.2, 1.2, 1.1, 0.6], "600 K": [1.0, 0.99, 0.93, 0.76], "900 K": [0.89, 0.89, 0.86, 0.84]}, "highest_power_factor_over_relaxation_time_1e10_W_per_m_K2_s": {"300 K": 8.9, "600 K": 16, "900 K": 23}, "doping_at_that_power_factor_per_cm3": {"300 K": 6e+19, "600 K": 1e+20, "900 K": 2e+20}, "seebeck_coefficient_at_that_power_factor_microvolt_per_K": {"300 K": -168, "600 K": -174, "900 K": -172}, "gap_of_these_bands_eV": 0.97}, "structure": {"cell": {"a": 3.237, "c": 12.766}, "sites": [["Mo", "1a", 0, 0, 0], ["Mo", "1d", "1/3", "2/3", 0.5], ["Se", "2g", 0, 0, 0.3683], ["S", "2h", "1/3", "2/3", 0.1204]], "relaxed_in": "r²SCAN+rVV10", "starting_structure": "a calculated one from the Alexandria database"}, "ground_state": {"method": "r²SCAN+rVV10", "program": "dft", "energy_above_hull_meV_per_atom": 13, "magnetic_order": "none"}, "notes_on_the_results": {"notes": ["The bands are r²SCAN's, corrected by a fit to HSE06's own levels at 44 k-points. Near the edges the fit misses a point that is left out of it by about 6 meV, on average.", "The bands have a gap of 0.97 eV, against a gap of 0.64 eV in r²SCAN with spin–orbit coupling.", "The sums count the calculated bands' states within 1.2 eV of the band edges, with BoltzTraP2's limit on the Fermi function's argument (fd._FD_XMAX) set to 60. For the second set, our script finds the mean squared velocity at each energy in bins of 0.005 meV, on up to eight randomly shifted k-meshes.", "BoltzTraP2 interpolated the bands from 258 k-points that symmetry leaves distinct, and misses further points near the edges by about 1 meV. The crystal's lattice planes lie up to 12.8 Å apart, so each k-point near a band edge was put on a line of 12 across the zone, at right angles to those planes. As a check, the sums were repeated with lines of half as many, and with a Fourier series that is smoother from one line to the next, each time with other random shifts. That changes the given tables of Seebeck coefficients and conductivities by 2% or less, with a coefficient's size taken as at least 86 μV/K and at most 500. The values along an axis are null wherever it conducts under 2% as well as the best, since the fit's errors of a few meV can exceed the bands' own dispersion along it.", "The undoped crystal's own electrons and holes change the coefficient by 10 μV/K or more up to 10¹⁸ per cm³ at 900 K, and the second set's often at heavier doping and lower temperature too. Those values hang on the gap, and on giving electrons and holes the same relaxation time.", "The undoped values hang on the gap, and the coefficient above all on the assumption that electrons and holes have the same relaxation time. At 600 K they hold only for a perfect crystal, since a real one's defects can outnumber so few carriers. At 300 K so few carriers cross the gap that they aren't given.", "The values without an axis are for grains of all orientations side by side. It can conduct under 5% as well along c as it does at best, so the coefficient there is of little use, and a few carriers of the other sign can set it.", "The remaining notes are on the crystal's structure and ground state.", "At its size, the gap in r²SCAN+rVV10 is typically 20 to 40% too narrow, by our tests, and can be under half the real one."]}, "run_times": {"this_property": ["r²SCAN single point, 2 runs (6 atoms): 5 s (98 k-points) and 7 s (432 k-points) on 4 vCPUs (AMD EPYC).", "r²SCAN single point with band energies, 2 runs (6 atoms, 300 k-points): 6 s (bands at 13 k-points) and 13 s (bands at 124 k-points) on 4 vCPUs (AMD EPYC).", "r²SCAN+SOC single point with band energies, 3 runs (6 atoms, 243 k-points): from 10 s (bands at 38 k-points) to 30 s (bands at 143 k-points) on 16 vCPUs, summing to 61 s.", "r²SCAN+SOC single point with band energies, 4 runs (6 atoms, 243 k-points): from 19 s (bands at 5 k-points) to 25 s (bands at 20 k-points) on 4 vCPUs (AMD EPYC), summing to 87 s.", "Gaussian-process model of a hybrid's correction to the bands, 3 runs: 1 to 2 s each on 4 vCPUs (AMD EPYC), summing to 5 s.", "HSE06+SOC single point with band energies, 2 runs (6 atoms, 72 k-points, light settings): 72 s (bands at 12 k-points) and 86 s (bands at 18 k-points) on 16 vCPUs (AMD EPYC).", "BoltzTraP2, band interpolation and Boltzmann transport, 3 runs (6 atoms, 12 bands): from 24 s (192 irreducible k-points) to 28 s (258 irreducible k-points) on 4 vCPUs (AMD EPYC), summing to 78 s.", "Together these used 72 vCPU-minutes."]}}